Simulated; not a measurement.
{"formula": "Gd2Mn3Sb4S12", "space_group": "P-1", "property": "electric field gradients and quadrupole couplings", "method": {"name": "r²SCAN", "program": "dft", "known_error": "In our tests on 74 crystals, none a known magnet or with a U, 83 quadrupole couplings lay typically 10% from the measured ones, but small ones can be far off, and in four salts with nearly degenerate d orbitals Fe's Mössbauer splittings were mostly 1.6 to 3 times too large."}, "notes": ["The gradients are for atoms at rest. Vzz is the tensor's principal value of largest size. A coupling is the size of eQVzz/h, for the isotope's tabulated quadrupole moment Q (Stone, IAEA, INDC(NDS)-0833, 2021). A site's number counts its element's sites in the structure's order.", "Spin–orbit coupling is left out, which can move the gradients at and beside Gd and Sb. In our tests it moved some heavy elements' by next to nothing, and Bi's in Bi₂Se₃ by over half.", "The gradient at Gd is less sure than the known error says: in our tests on three metals, Gd's was 0.4 to 1.6 times the measured one.", "The gradients are those of the magnetic state, whose order, uneven filling of the orbitals or slight distortion can give a site a gradient or an asymmetry that the structure's symmetry forbids. Where it makes a site's atoms differ, the largest is given. An NQR line leaves out the hyperfine field of that order, which would split it.", "The remaining notes are on the crystal's structure and ground state.", "A non-collinear magnetic order, of which none was calculated, may be lower.", "r²SCAN can choose the wrong magnetic order, or give one to a crystal that really has none."], "caution": "The crystal's structure or ground state is in some doubt; see the notes after the results.", "structure": {"cell": {"a": 3.862, "b": 10.185, "c": 12.117, "alpha": 93.62, "beta": 98.57, "gamma": 100.64}, "sites": [["Gd", "2i", 0.1138, 0.3468, 0.8625], ["Mn", "1a", 0, 0, 0], ["Mn", "2i", 0.2226, 0.9935, 0.3819], ["Sb", "2i", 0.2822, 0.7343, 0.8205], ["Sb", "2i", 0.4873, 0.3355, 0.5529], ["S", "2i", 0.0819, 0.4714, 0.6542], ["S", "2i", 0.1379, 0.0859, 0.1962], ["S", "2i", 0.1863, 0.8616, 0.544], ["S", "2i", 0.2685, 0.4446, 0.1008], ["S", "2i", 0.4173, 0.8174, 0.0249], ["S", "2i", 0.479, 0.198, 0.7136]], "relaxed_in": "r²SCAN", "starting_structure": "a measured one from the Crystallography Open Database"}, "values": {"sites": {"Gd": {"Vzz_1e21_V_per_m2": -5.64, "asymmetry": 0.57, "isotope": "155Gd", "quadrupole_coupling_size_MHz": 173, "highest_NQR_line_MHz": 91.1}, "Mn1": {"Vzz_1e21_V_per_m2": -6.83, "asymmetry": 0.13, "isotope": "55Mn", "quadrupole_coupling_size_MHz": 54.5, "highest_NQR_line_MHz": 16.3}, "Mn2": {"Vzz_1e21_V_per_m2": -4.37, "asymmetry": 0.27, "isotope": "55Mn", "quadrupole_coupling_size_MHz": 34.8, "highest_NQR_line_MHz": 10.3}, "Sb1": {"Vzz_1e21_V_per_m2": -15.3, "asymmetry": 0.22, "Vzz_axis": "towards a neighbouring S", "isotope": "121Sb", "quadrupole_coupling_size_MHz": 201, "highest_NQR_line_MHz": 59.7}, "Sb2": {"Vzz_1e21_V_per_m2": -19.6, "asymmetry": 0.19, "Vzz_axis": "at 25° to its shortest bond (to S)", "isotope": "121Sb", "quadrupole_coupling_size_MHz": 257, "highest_NQR_line_MHz": 76.6}, "S1": {"Vzz_1e21_V_per_m2": -9.66, "asymmetry": 0.46, "isotope": "33S", "quadrupole_coupling_size_MHz": 16.2, "highest_NQR_line_MHz": 8.38}, "S2": {"Vzz_1e21_V_per_m2": -5.68, "asymmetry": 0.13, "isotope": "33S", "quadrupole_coupling_size_MHz": 9.53, "highest_NQR_line_MHz": 4.78}, "S3": {"Vzz_1e21_V_per_m2": -4.09, "asymmetry": 0.68, "isotope": "33S", "quadrupole_coupling_size_MHz": 6.87, "highest_NQR_line_MHz": 3.69}, "S4": {"Vzz_1e21_V_per_m2": -5.2, "asymmetry": 0.49, "isotope": "33S", "quadrupole_coupling_size_MHz": 8.72, "highest_NQR_line_MHz": 4.53}, "S5": {"Vzz_1e21_V_per_m2": 8.81, "asymmetry": 0.03, "isotope": "33S", "quadrupole_coupling_size_MHz": 14.8, "highest_NQR_line_MHz": 7.4}, "S6": {"Vzz_1e21_V_per_m2": 10.5, "asymmetry": 0.25, "isotope": "33S", "quadrupole_coupling_size_MHz": 17.7, "highest_NQR_line_MHz": 8.95}}}, "ground_state": {"method": "r²SCAN", "program": "dft", "energy_above_hull_meV_per_atom": 14, "magnetic_order": "antiferromagnetic"}, "notes_on_the_results": {"notes": ["By Löwdin's projections, Sb1's p orbital along the axis of Vzz holds 0.83 electrons, and the two across it 0.73 each on average; Sb2's p orbital along the axis of Vzz holds 0.89 electrons, and the two across it 0.75 each on average. These counts move charge from anions to cations, so they compare only between sites with like neighbours, and to about 0.03 electron. In our tests an imbalance of under 0.2 electron followed the gradient poorly.", "The remaining notes are on the crystal's structure and ground state.", "The crystal's relaxation began in space group C2/m with 21 atoms in the primitive cell, and didn't keep that symmetry.", "Without a U, the gap in r²SCAN of a compound with moments on an open d shell can be several times too narrow."]}, "run_times": {"this_property": ["r²SCAN single point with electric field gradients (42 atoms, 48 k-points, spin-polarised): 1.7 min on 16 vCPUs (AMD EPYC).", "r²SCAN single point (42 atoms, 48 k-points, spin-polarised): 3.1 min on 16 vCPUs (AMD EPYC).", "Together these used 76 vCPU-minutes."]}}